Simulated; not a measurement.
{"formula": "Ba3Sr5Mo8O24", "space_group": "P222", "property": "effective masses", "method": {"name": "r²SCAN+U without spin–orbit coupling or phonons, as the bare bands' conductivity masses, averaged over each edge's carriers at 300 K", "program": "The DFT code and BoltzTraP2 26.3.1", "known_error": "We have no test on magnets, whose masses depend strongly on the functional and the U."}, "notes": ["A carrier's mass is the harmonic mean over directions.", "The distance to the next band is the least at one k-point, among the states within 0.1 eV of the edge.", "The moments are held in their order, which a real crystal may have lost at 300 K. Another order, even of nearly the same energy, can halve or double a heavy mass.", "Values are capped at 50 mₑ. A heavier mass is only rough, and the interpolation's noise can make it far too light.", "The calculated cell is nearly 4 copies of a smaller one. That folds the bands, so the next band can be the same one, brought from another wavevector.", "These masses can depend strongly on the U, and with the same U two codes differed by a quarter in one of our tests. Real carriers in such a crystal may hop as small polarons, which are left out.", "The remaining notes are on the crystal's structure and ground state.", "The gap in r²SCAN+U may be too narrow, but a U on Mo or W can also open a gap in a crystal that is really a metal.", "r²SCAN+U can choose the wrong magnetic order, or give one to a crystal that really has none.", "With a U, an order of the d orbitals can distort a crystal far more than it really does."], "values": {"electron_mass_mₑ": 1.3, "electron_masses_by_direction_mₑ": {"along a": 0.48, "along c": 9.7, "along b": 13}, "electron_density_of_states_mass_mₑ": 5.5, "effective_density_of_conduction_states_at_300_K_per_cm3": 3.2e+20, "distance_to_the_next_conduction_band_of_its_spin_eV": 0.0, "hole_mass_mₑ": 1.6, "hole_masses_by_direction_mₑ": {"along c": 1.1, "along b": 1.1, "along a": "over 50"}, "hole_density_of_states_mass_mₑ": 3.0, "effective_density_of_valence_states_at_300_K_per_cm3": 1.3e+20, "distance_to_the_next_valence_band_of_its_spin_eV": 0.01}, "structure": {"cell": {"a": 7.925, "b": 8.153, "c": 8.157}, "sites": [["Ba", "1a", 0, 0, 0], ["Ba", "1b", 0.5, 0, 0], ["Ba", "1c", 0, 0.5, 0], ["Sr", "1d", 0, 0, 0.5], ["Sr", "1e", 0.5, 0.5, 0], ["Sr", "1f", 0.5, 0, 0.5], ["Sr", "1g", 0, 0.5, 0.5], ["Sr", "1h", 0.5, 0.5, 0.5], ["Mo", "4u", 0.251, 0.2513, 0.2529], ["Mo", "4u", 0.2507, 0.2512, 0.747], ["O", "4u", 0.0003, 0.2632, 0.7501], ["O", "4u", 0.2382, 0.0045, 0.7313], ["O", "4u", 0.2433, 0.2653, 0.496], ["O", "4u", 0.2577, 0.2449, 0.0052], ["O", "4u", 0.2686, 0.4953, 0.7575], ["O", "4u", 0.4998, 0.2376, 0.2622]], "relaxed_in": "r²SCAN+U (U = 2.7 eV on Mo)", "starting_structure": "a guess, made by putting other elements into another crystal's structure, and relaxing or resizing it with learned potentials"}, "ground_state": {"method": "r²SCAN+U", "program": "dft", "energy_above_hull_meV_per_atom": 7, "magnetic_order": "antiferromagnetic"}, "notes_on_the_results": {"notes": ["Holes: 1.05 mₑ along c, 1.09 along b and 73 along a, with a harmonic mean of 1.59. Their density-of-states mass, with all bands and valleys, is 2.97 mₑ. At the edge's own wavevector, the next band of its spin lies 0.05 eV lower. Among the states within 0.1 eV of the edge, that vertical distance falls to about 0.01 eV.", "The remaining notes are on the crystal's structure and ground state.", "The crystal's structure is within 0.1 Å of space group Pmmm.", "The crystal's relaxation began in space group P4/mmm with 40 atoms in the primitive cell, and didn't keep that symmetry."]}, "run_times": {"this_property": ["r²SCAN+U single point with band energies, 7 runs (40 atoms, 96 k-points, spin-polarised): from 58 s (bands at 1 k-point) to 8.2 min (bands at 320 k-points) on 16 vCPUs (AMD EPYC), summing to 36 min.", "BoltzTraP2, band interpolation and Boltzmann transport (40 atoms, 12 bands, 740 irreducible k-points): 17 s on 4 vCPUs (AMD EPYC).", "Together these used 9.5 vCPU-hours."]}}